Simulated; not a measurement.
{"formula": "CrRh4CuAl2", "space_group": "P4/mmm", "property": "orbital make-up of the electronic states", "method": {"name": "r²SCAN, with Löwdin's projections of the states", "program": "our DFT code", "known_error": "In our tests on 61 crystals, our DFT code and VASP agreed within 0.05 eV on a centre and 1 point on a share nine times in ten, but another choice of orbitals often changes a share by 10 to 60% of itself, and typically moves a centre by 0.1 eV, or by 0.3 for an early metal's d and 0.7 for a metal's p."}, "notes": ["Our DFT code projects the states on free atoms' orbitals, made orthogonal by Löwdin's method, and our own script averages over energy, so counts and shares are approximate.", "A shell's centre is the mean energy of the middle 80% of its filled states, over all its element's atoms, and its marks are the means around their 10% and 90% points. Its count includes its share of the bonds, so a formally empty shell has one too.", "Energies are from the Fermi level, and states are counted down to −12 eV, or −17 for Cr 3d and Al 3p. A shell may have gaps between its marks, so its centre is a mean and needn't be a level. Weight in a distant band can pull a mark far out, and the centre too.", "Densities of states are of both spins, and are converged to about 5%, except beside narrow peaks and in dips. Those at the Fermi level are averaged over about 0.1 eV, so beside a steep edge they take in its tail.", "The rest of the states lies in shells that aren't named, such as most elements' outer s, or in no orbital, as between the atoms. Most metals' empty p shells aren't projected on, so their neighbours' counts and shares take in part of that weight.", "The remaining notes are on the crystal's structure and ground state.", "r²SCAN puts the magnetic metals Cr, Fe and Co too low in energy beside many of their compounds, so one that has been made can seem unstable, most of all where that element is among its competing phases.", "r²SCAN can give a metal moments that are too large, or that the real one lacks, and can choose the wrong order."], "values": {"filled_shells": {"Cr 3d": {"electrons_per_atom": 4.8, "centre_eV": -2.35, "lower_mark_eV": -4.9, "upper_mark_eV": -0.7}, "Rh 4d": {"electrons_per_atom": 8.4, "centre_eV": -2.88, "lower_mark_eV": -5.0, "upper_mark_eV": -0.9}, "Cu 3d": {"electrons_per_atom": 9.7, "centre_eV": -2.34, "lower_mark_eV": -4.1, "upper_mark_eV": -0.8}, "Al 3p": {"electrons_per_atom": 2.1, "centre_eV": -3.85, "lower_mark_eV": -6.1, "upper_mark_eV": -1.1}}, "states_at_the_fermi_level_per_eV_per_atom": 0.36, "mean_states_per_eV_per_atom_in_ranges_from_the_fermi_level": {"−1.5 to 0 eV": 1.05, "−0.3 to 0 eV": 0.39, "0 to 0.3 eV": 0.51, "0 to 1.5 eV": 0.46}, "shares_at_the_fermi_level_percent": {"Rh 4d": 62, "Cr 3d": 19, "Cu 3d": 8, "Al 3p": 5, "the rest": 7}, "states_at_the_fermi_level_per_eV_per_atom_of_its_element": {"Cr 3d": 0.53, "Rh 4d": 0.44, "Cu 3d": 0.23, "Al 3p": 0.07}}, "structure": {"cell": {"a": 4.194, "c": 5.99}, "sites": [["Cr", "1a", 0, 0, 0], ["Rh", "4i", 0, 0.5, 0.2491], ["Cu", "1d", 0.5, 0.5, 0.5], ["Al", "1b", 0, 0, 0.5], ["Al", "1c", 0.5, 0.5, 0]], "relaxed_in": "r²SCAN", "starting_structure": "a calculated one from the Open Quantum Materials Database"}, "ground_state": {"method": "r²SCAN", "program": "our DFT code", "energy_above_hull_meV_per_atom": 13, "magnetic_order": "antiferromagnetic"}, "notes_on_the_results": {"notes": ["Within 1.5 eV of the Fermi level the density of states, per eV and atom and averaged over about 0.1 eV, is highest (2.00) at −1.45 eV. Within 1.5 eV of the Fermi level it is lowest (0.29) at +0.85 eV."]}, "run_times": {"this_property": ["Our DFT code, r²SCAN single point with density of states (16 atoms, 270 k-points, 1,408-point k-mesh for the density of states, spin-polarised): 51 s on 16 vCPUs (AMD EPYC)."]}}